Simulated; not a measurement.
{"formula": "MnFeCrO4", "space_group": "P4_122", "property": "effective masses", "method": {"name": "r²SCAN+U without spin–orbit coupling or phonons, as the bare bands' conductivity masses, averaged over each edge's carriers at 300 K", "program": "The DFT code and BoltzTraP2 26.3.1"}, "notes": ["A carrier's mass is the harmonic mean over directions.", "The distance to the next band is the least at one k-point, among the states within 0.1 eV of the edge.", "A density-of-states mass is that of one band with both spins which would hold as many carriers.", "The moments are held in their order, which a real crystal may have lost at 300 K. Another order, even of nearly the same energy, can halve or double a heavy mass.", "Values are capped at 50 mₑ. A heavier mass is only rough, and the interpolation's noise can make it far too light.", "These masses can depend strongly on the U, and with the same U two codes differed by a quarter in one of our tests. Real carriers in such a crystal may hop as small polarons, which are left out.", "The remaining notes are on the crystal's structure and ground state.", "In our tests on oxides, the gap in r²SCAN with a U missed measured ones by 0.5 eV on average, and was about as often too wide as too narrow.", "r²SCAN+U can choose the wrong magnetic order, or give one to a crystal that really has none."], "caution": "Some of these results are doubtful; see the notes after them.", "values": {"electron_mass_mₑ": 23, "electron_masses_by_direction_mₑ": {"in the ab plane": "over 50", "along c": 10}, "electron_density_of_states_mass_mₑ": 13, "effective_density_of_conduction_states_at_300_K_per_cm3": 1.1e+21, "conduction_bottom_at": "M", "distance_to_the_next_conduction_band_of_its_spin_eV": 0.0, "distance_to_the_conduction_bottom_of_the_other_spin_eV": 1.69, "hole_mass_mₑ": 5.5, "hole_masses_by_direction_mₑ": {"in the ab plane": 8.1, "along c": 3.3}, "hole_density_of_states_mass_mₑ": 6.4, "effective_density_of_valence_states_at_300_K_per_cm3": 4e+20, "valence_top_at": "X", "distance_to_the_next_valence_band_of_its_spin_eV": 0.0, "distance_to_the_valence_top_of_the_other_spin_eV": 0.91}, "structure": {"cell": {"a": 6.004, "c": 8.502}, "sites": [["Mn", "4c", 0.2521, 0.2521, 0.375], ["Fe", "4a", 0, 0.251, 0], ["Cr", "4b", 0.5, 0.2491, 0], ["O", "8d", 0.0249, 0.2532, 0.7606], ["O", "8d", 0.2538, 0.4741, 0.9847]], "relaxed_in": "r²SCAN+U (U = 1.7 eV on Mn, 2.5 eV on Fe and 1 eV on Cr)", "starting_structure": "a calculated one from the Open Quantum Materials Database"}, "ground_state": {"method": "r²SCAN+U", "program": "dft", "energy_above_hull_meV_per_atom": 0, "magnetic_order": "ferrimagnetic"}, "notes_on_the_results": {"notes": ["Electrons, whose edge lies at M: 55 mₑ in the ab plane and 10.4 along c, with a harmonic mean of 22.7. Their density-of-states mass, that of one band with both spins which would hold as many carriers as all their valleys do, is 12.7 mₑ. At the edge's own wavevector, the next band of its spin lies 0.07 eV higher. Among the states within 0.1 eV of the edge, that vertical distance falls to zero. The other spin's edge lies about 1.69 eV higher.", "HSE06 puts the conduction bottom at Γ, so the electrons' masses may differ from these.", "HSE06 puts the valence top at Γ, so the holes' masses may differ from these.", "A check of the slopes at some points suggests that the interpolation makes the electrons about 10% too light."], "on_the_method": {"known_error": "We have no test on magnets or on bands as narrow as its electrons' and holes', whose masses depend strongly on the functional and the U, and whose real carriers often hop as small polarons."}}, "run_times": {"this_property": ["r²SCAN+U single point with band energies, 6 runs (28 atoms, 108 k-points, spin-polarised): from 22 s (bands at 1 k-point) to 3.6 min (bands at 320 k-points) on 16 vCPUs (AMD EPYC), summing to 12 min.", "BoltzTraP2, band interpolation and Boltzmann transport (28 atoms, 18 bands, 460 irreducible k-points): 7 s on 4 vCPUs (AMD EPYC).", "Together these used 3.2 vCPU-hours."]}}